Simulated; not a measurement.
{"series": "Sharp joins with TiN(001)", "what_changes": "the other conductor, and with it the match of the lattices", "about": "These values are gathered from the members' own records, and the series may have further members that aren't given here. A pair of members is compared in the methods that have both. The methods disagree on it if two put it in opposite orders, each by more than any stated margin, and it's otherwise too close to tell if one is within that margin. Signs are counted likewise. A percentage is null where the mean size is within the margin. Agreement between methods doesn't show that they're right.", "quantities": [{"quantity": "the specific resistance at 300 K, in fΩ m²", "methods_and_checks": [{"for": ["Cu(111)", "Al(111)", "Al-terminated CuAl2(110)", "Al3Sc(111)", "C54 TiSi2(001)", "Ir(111)", "Mo(110)", "MoSi2(110)", "NiSi(010)", "Rh(111)", "Ru(0001)", "RuAl(110)", "W(110)"], "about": "Landauer transmission at zero bias between perfect leads, by plane-wave DFT, with every method on one structure. The value is 1/G − (1/G₁ + 1/G₂)/2, where G₁ and G₂ are the ballistic conductances of the two leads alone. This method missed its lab check. On sharp joins of 27 pairs of elemental metals, the main method differed from the resistances measured in cold, mostly sputtered multilayers by a factor of 1.8 on average, with 16 too high, and several off by over threefold. A magnet counted by a quarter of the sum of its two spins' resistances. Without the 4 pairs that mix most in those samples the mean factor was 1.6. Where two pairs' measurements differ by over 75%, it ordered them rightly 83% of the time. Through a layer of h-BN it was many orders of magnitude under the one measurement, whose transferred sheet may not have been in clean contact. We found no usable measurement for a conducting liner, a residue or a compound's join."}, {"for": ["Co(0001)"], "about": "Landauer transmission at zero bias between perfect leads, by plane-wave DFT, with every method on one structure. The value is 1/G − (1/G₁ + 1/G₂)/2, where G₁ and G₂ are the ballistic conductances of the two leads alone. In a magnet each spin's resistance is found alone, and the two are combined in parallel. This method missed its lab check. On sharp joins of 27 pairs of elemental metals, the main method differed from the resistances measured in cold, mostly sputtered multilayers by a factor of 1.8 on average, with 16 too high, and several off by over threefold. A magnet counted by a quarter of the sum of its two spins' resistances. Without the 4 pairs that mix most in those samples the mean factor was 1.6. Where two pairs' measurements differ by over 75%, it ordered them rightly 83% of the time. Through a layer of h-BN it was many orders of magnitude under the one measurement, whose transferred sheet may not have been in clean contact. We found no usable measurement for a conducting liner, a residue or a compound's join."}], "members": [{"member": "Cu(111)", "note": "3:5 cells of TiN:Cu, with their closest rows of metal atoms 14° apart and strains of up to 1.7%. Other forms, in r²SCAN: 1.6 (0.03 J/m² higher).", "r²SCAN": 1.51, "PBEsol": 1.48, "LAK": 1.51}, {"member": "Al(111)", "note": "10:12 cells of TiN:Al, with their closest rows of metal atoms 0° apart and strains of up to 3.0%. Other forms, in r²SCAN: 1.08 (0.00 J/m² higher).", "r²SCAN": 1.08, "PBEsol": 1.06, "LAK": 1.08}, {"member": "Al-terminated CuAl2(110)", "note": "12:5 cells of TiN:CuAl2, with their closest rows of metal atoms 16° apart and strains of up to 2.2%. In r²SCAN, PBEsol and LAK: a crystal's potential in the slab strays from its bulk's by over 0.15 eV somewhere, so the slab may be too short. Other forms, in r²SCAN: 2.04 (0.04 J/m² higher).", "r²SCAN": 2.01, "PBEsol": 1.92, "LAK": 2.05}, {"member": "Al3Sc(111)", "note": "10:3 cells of TiN:Al3Sc, with their closest rows of metal atoms 0° apart and strains of up to 1.8%.", "r²SCAN": 2.8, "PBEsol": 2.74, "LAK": 2.88}, {"member": "C54 TiSi2(001)", "note": "7:15 cells of TiSi2:TiN, with their closest rows of metal or Si atoms 2° apart and strains of up to 1.5%. Other forms, in r²SCAN: 2.08 (0.02 J/m² higher).", "r²SCAN": 2.09, "PBEsol": 2.08, "LAK": 2.08}, {"member": "Co(0001)"}, {"member": "Ir(111)", "note": "11:16 cells of TiN:Ir, with their closest rows of metal atoms 4° apart and strains of up to 1.8%. Other forms, in r²SCAN: 2.12 (0.01 J/m² higher).", "r²SCAN": 3.2, "PBEsol": 2.79, "LAK": 3.43}, {"member": "Mo(110)", "note": "5:7 cells of TiN:Mo, with their closest rows of metal atoms 9° apart and strains of up to 2.6%. Other forms, in r²SCAN: 1.08 (0.02 J/m² higher).", "r²SCAN": 1.01, "PBEsol": 0.979, "LAK": 1.06}, {"member": "MoSi2(110)", "note": "12:6 cells of TiN:MoSi2, with their closest rows of metal or Si atoms 3° apart and strains of up to 2.0%. In r²SCAN, PBEsol and LAK: a crystal has few channels. Other forms, in r²SCAN: 7.42 (0.01 J/m² higher).", "r²SCAN": 8.19, "PBEsol": 7.58, "LAK": 8.93}, {"member": "NiSi(010)", "note": "5:16 cells of NiSi:TiN, with their closest rows of metal or Si atoms 3° apart and strains of up to 2.4%. Other forms, in r²SCAN: 2.45 (0.02 J/m² higher).", "r²SCAN": 2.44, "PBEsol": 2.31, "LAK": 2.52}, {"member": "Rh(111)", "note": "11:16 cells of TiN:Rh, with their closest rows of metal atoms 4° apart and strains of up to 1.2%.", "r²SCAN": 1.68, "PBEsol": 1.56, "LAK": 1.73}, {"member": "Ru(0001)", "note": "11:16 cells of TiN:Ru, with their closest rows of metal atoms 4° apart and strains of up to 1.5%. Other forms, in r²SCAN: 1.5 (0.03 J/m² higher).", "r²SCAN": 1.09, "PBEsol": 1.03, "LAK": 1.13}, {"member": "RuAl(110)", "note": "4:3 cells of TiN:RuAl, with their closest rows of metal atoms 11° apart and strains of up to 2.9%.", "r²SCAN": 2.11, "PBEsol": 2.0, "LAK": 2.17}, {"member": "W(110)", "note": "12:15 cells of TiN:W, with their closest rows of metal atoms 8° apart and strains of up to 1.7%.", "r²SCAN": 1.61, "PBEsol": 1.54, "LAK": 1.78, "PBEsol+SOC": 1.65}]}, {"quantity": "the work of adhesion (the least, where several interfaces were parted), in J/m²", "methods_and_checks": ["Plane-wave DFT, at 0 K, with the other methods as single points. Works of adhesion missed our lab check, on 12 similar pairs, nearly all with Cu. Clean cells at 0 K differed from the measurements, most of which were made hot, by 99% of their size on average (10 too high)."], "members": [{"member": "Cu(111)", "note": "3:5 cells of TiN:Cu, with their closest rows of metal atoms 14° apart and strains of up to 1.7%.", "r²SCAN": 1.32, "PBEsol": 1.43, "RPBE": 0.7}, {"member": "Al(111)", "note": "10:12 cells of TiN:Al, with their closest rows of metal atoms 0° apart and strains of up to 3.0%.", "r²SCAN": 0.96, "PBEsol": 1.21, "RPBE": 0.59}, {"member": "Al-terminated CuAl2(110)", "note": "12:5 cells of TiN:CuAl2, with their closest rows of metal atoms 16° apart and strains of up to 2.2%.", "r²SCAN": 1.13, "PBEsol": 1.29, "RPBE": 0.69}, {"member": "Al3Sc(111)", "note": "10:3 cells of TiN:Al3Sc, with their closest rows of metal atoms 0° apart and strains of up to 1.8%.", "r²SCAN": 1.27, "PBEsol": 1.43, "RPBE": 0.86}, {"member": "C54 TiSi2(001)", "note": "7:15 cells of TiSi2:TiN, with their closest rows of metal or Si atoms 2° apart and strains of up to 1.5%.", "r²SCAN": 1.38, "PBEsol": 1.54, "RPBE": 0.93}, {"member": "Co(0001)"}, {"member": "Ir(111)", "note": "11:16 cells of TiN:Ir, with their closest rows of metal atoms 4° apart and strains of up to 1.8%.", "r²SCAN": 2.17, "PBEsol": 2.06, "RPBE": 1.4}, {"member": "Mo(110)", "note": "5:7 cells of TiN:Mo, with their closest rows of metal atoms 9° apart and strains of up to 2.6%.", "r²SCAN": 2.66, "PBEsol": 2.91, "RPBE": 2.07}, {"member": "MoSi2(110)", "note": "12:6 cells of TiN:MoSi2, with their closest rows of metal or Si atoms 3° apart and strains of up to 2.0%.", "r²SCAN": 1.22, "PBEsol": 1.39, "RPBE": 0.77}, {"member": "NiSi(010)", "note": "5:16 cells of NiSi:TiN, with their closest rows of metal or Si atoms 3° apart and strains of up to 2.4%.", "r²SCAN": 1.25, "PBEsol": 1.39, "RPBE": 0.74}, {"member": "Rh(111)", "note": "11:16 cells of TiN:Rh, with their closest rows of metal atoms 4° apart and strains of up to 1.2%.", "r²SCAN": 2.13, "PBEsol": 2.2, "RPBE": 1.38}, {"member": "Ru(0001)", "note": "11:16 cells of TiN:Ru, with their closest rows of metal atoms 4° apart and strains of up to 1.5%.", "r²SCAN": 2.05, "PBEsol": 2.22, "RPBE": 1.36}, {"member": "RuAl(110)", "note": "4:3 cells of TiN:RuAl, with their closest rows of metal atoms 11° apart and strains of up to 2.9%.", "r²SCAN": 2.18, "PBEsol": 2.26, "RPBE": 1.54}, {"member": "W(110)", "note": "12:15 cells of TiN:W, with their closest rows of metal atoms 8° apart and strains of up to 1.7%.", "r²SCAN": 2.36, "PBEsol": 2.62, "RPBE": 1.8}]}]}